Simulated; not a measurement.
{"formula": "RhInSn3", "space_group": "C2/m", "property": "optical response and colour of a metal", "method": {"name": "r²SCAN", "program": "dft", "known_error": "In our tests on 21 metals, its reflectance near 633 nm missed the measured one by 4 percentage points in the median, but by 19 to 28 in copper, TiN and AuAl₂, and in an earlier test by 38 in VN."}, "notes": ["The spectrum is that of independent particles, without local fields or spin–orbit coupling. The free electrons' damping isn't calculated, but taken as 0.1 eV. The transitions between bands are smeared by 0.1 eV, and their lifetimes, which would smooth peaks and dips, are left out.", "A reflectance is a flat surface's at normal incidence, and the colour is that of its mirror reflection in daylight. They and ε are means over polarisations. The film is free-standing and has that mean ε, and the sunlight is AM1.5G. The sphere is far smaller than the wavelength, and a value for a range is a mean over photon energy.", "The lowest plasmon is taken as the first energy at which ε₁ rises through zero with an ε₂ under 2, or under 5 if that zero is sharp. The strongest peak of energy loss can lie far higher. Over 8 eV ε₁ often grazes zero, so the plasmon can be many eV wide, and another zero could have counted. Its energy hasn't been tested against measurement.", "The remaining notes are on the crystal's structure and ground state.", "r²SCAN puts grey tin, the reference for Sn, about 0.1 eV per atom too far below white tin, the metal (against the real difference in Mehl et al., arXiv:2010.07168). So a metal's formation energy can be about 0.1 eV too high for each Sn atom, as our fit to measured intermetallics also finds, with a wide scatter. That changes its energy above the hull only where elemental Sn is a competing phase."], "structure": {"cell": {"a": 10.602, "b": 8.454, "c": 6.581, "beta": 126.77}, "sites": [["Rh", "4i", 0.2424, 0, 0.3724], ["In", "4i", 0.4466, 0, 0.2321], ["Sn", "4i", 0.0658, 0, 0.84], ["Sn", "8j", 0.2276, 0.3071, 0.2577]], "relaxed_in": "r²SCAN", "starting_structure": "a calculated one from the Alexandria database"}, "values": {"unscreened_plasma_energy_of_free_electrons_eV": 4.38, "least_unscreened_plasma_energy_over_polarisations_eV": 4.06, "polarisation_of_plasmon_and_onset": "in the direction in which the crystal conducts best", "lowest_plasmon_eV": 13.65, "interband_onset_eV": null, "reflectance_percent": {"450 nm": 65, "550 nm": 67, "633 nm": 67, "650 nm": 66}, "permittivity_at_633_nm": {"ε1": -6.1, "ε2": 37}, "interband_ε2": {"0.5 eV": 62, "0.75 eV": 42, "1 eV": 49, "1.25 eV": 43, "1.5 eV": 40, "2 eV": 36, "3 eV": 16, "5 eV": 6.5}, "plasmonic_quality_−ε1/ε2_at_633_nm": 0.16, "colour_CIELAB": {"L*": 85, "a*": -1, "b*": 2, "C*": 2}, "sunlight_absorbed_by_an_opaque_piece_percent": 34, "daylight_through_a_10_nm_film_percent": 13, "width_of_hyperbolic_range_eV": 0.0, "absorption_of_a_small_sphere_in_water_um2_per_um3": {"400 to 700 nm": 11, "700 to 1350 nm": 3.3}, "mean_interband_ε2_from_800_to_2500_nm": 45}, "ground_state": {"method": "r²SCAN", "program": "dft", "energy_above_hull_meV_per_atom": 125, "magnetic_order": "none"}, "notes_on_the_results": {"notes": ["The free electrons' plasma energy is 4.38 eV (4.5 along b, 4.5 at 9° from a and 4.1 nearly perpendicular to the ab plane). The plasmon is given for light polarised in the direction in which the crystal conducts best. That polarisation's ε₁ first rises through zero at 0.69 eV, but with an ε₂ of 49 that is too damped to count as a plasmon. The lowest zero that is sharp, or has little loss, is the plasmon at 13.65 eV.", "For light polarised in the direction in which the crystal conducts best, the ε₂ of the transitions between bands is already over 1 at 0.3 eV, the lowest energy that is looked at, so no onset is given. A clear window, in which it stays under 1 just above the plasmon, is looked for only where the plasmon lies under 5 eV.", "At 633 nm, by axis, ε is −16 + 34i at 4° from a, −3.0 + 38i along b and 1.1 + 41i nearly perpendicular to the ab plane. Depending on the polarisation, the reflectance runs from 64 to 71%, a contrast of 7 points.", "The absorption of a small sphere of it in water has no strong, clear peak between 0.5 and 5 eV, but rises to 72 μm² per μm³ by 5 eV. The sphere's plasmon needs ε₁ near −3.5 and a small ε₂.", "From 1.02 eV to 1.97 eV, ε₁ is negative for one polarisation and positive for another, and that is the widest of several such stretches. But to count as hyperbolic it has to be larger in size than ε₂ in both, and no such range is 0.05 eV wide. Within that stretch it comes nearest at 1.72 eV, where ε is −13 + 40i at 6° from a and 12 + 36i nearly perpendicular to the ab plane."]}, "run_times": {"this_property": ["r²SCAN single point with independent-particle optics (10 atoms, 240 k-points, 120-point k-mesh for the optics, 150 bands, k·p interpolation between the k-points): 5.0 min on 4 vCPUs (Intel Xeon)."]}}